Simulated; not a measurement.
{"formula": "Ca3V2O8", "space_group": "R-3m", "property": "a calculation that gave no result", "of": {"calculation": "band gap's change with temperature"}, "method": {"name": "the non-adiabatic theory of Allen, Heine and Cardona, with r²SCAN's electrons and harmonic phonons from displaced atoms in a supercell", "program": "VASP 6.6.1, and our DFT code for the ground state and the response to a field"}, "notes": ["The remaining notes are on the crystal's structure and ground state.", "In our tests on thirteen oxides of pentavalent V, the gap in r²SCAN was from 13% narrower than the measured one to 30% wider, and more often wider."], "structure": {"cell": {"a": 5.523, "c": 18.821}, "sites": [["Ca", "3a", 0, 0, 0], ["Ca", "6c", 0, 0, 0.1962], ["V", "6c", 0, 0, 0.4038], ["O", "6c", 0, 0, 0.3145], ["O", "18h", 0.1642, 0.8358, 0.1005]], "relaxed_in": "r²SCAN", "starting_structure": "a calculated one from the Materials Project"}, "ground_state": {"method": "r²SCAN", "program": "our DFT code", "energy_above_hull_meV_per_atom": 2, "magnetic_order": "none"}, "notes_on_the_results": {"notes": ["In VASP's runs for the vibrations, its electrons didn't reach self-consistency within our tolerance and number of steps."]}, "run_times": {"this_calculation": ["Our DFT code, r²SCAN single point (13 atoms, 4×4×4 k-mesh): 7 s on 4 vCPUs (AMD EPYC).", "Our DFT code, r²SCAN DFPT permittivity and Born charges with their ground state (13 atoms, 4×4×4 k-mesh, further k-points of its own for the field's response): 8 s on 16 vCPUs (AMD EPYC).", "The learned potential PET-OMAD, relaxation, and quasi-harmonic phonons in supercells (13-atom unit cell): 98 s on 4 vCPUs (AMD EPYC).", "The learned potential PET-MAD, relaxation, and quasi-harmonic phonons in supercells (13-atom unit cell): 2.9 min on 4 vCPUs (AMD EPYC)."]}}